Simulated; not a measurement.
{"reaction": "[SnCl₃(H₂O)₃]⁺ + Cl⁻ ⇌ [SnCl₄(H₂O)₂] + H₂O", "what": "Binding of Cl⁻, to give Sn(IV) with 4 × chloride, at a net charge of 0", "ligand": {"name": "chloride", "as_a_neutral_molecule": "HCl", "SMILES_without_its_movable_protons,_and_with_its_donors_numbered": "[Cl-:1]"}, "about": "An equilibrium in water at 25 °C and infinite dilution, of the sort that decides what wet etches, cleans and polishes dissolve and keep in solution. A complex here has one central atom, and is given in its lowest form found, with whatever number of bound waters that has. Ions and ligands are crossed to fill series, so many of these species would really precipitate, polymerise or react further, or form too slowly to be seen, and none of that is considered.", "series": ["Binding of Cl⁻, to give M(IV) with 4 × chloride, at a net charge of 0", "Binding of L, with a charge of −1, to give Sn(IV) with 4 × L, at a net charge of 0", "Binding of Cl⁻, to give Sn(IV) with n × chloride, at a net charge of +4 − n"], "method": {"solvent": "There are two models of the water, both inside a continuum. The fuller one gives each solute 12 explicit outer waters, beyond any that are bound to its centre. The other has no outer waters. The continuum has no hydrogen bonds, and hydrates small or highly charged ions too weakly, so without outer waters a reaction that neutralises charge is often too favourable by many powers of ten.", "structures": "The learned potential OrbMol-v2, with a cheap continuum and corrections from DFT, searched the number of bound waters, the donors, the protons' places, the shape and the conformation. The lowest forms were then relaxed in B3LYP-D4 by PySCF, in C-PCM water with SMD's radii, with def2-SVP on H to F, def2-TZVP on heavier atoms (less the main groups' f functions), and diffuse functions on N, chalcogens and halogens. They were ranked by their free energy in ωB97M-V, the main method, less 8 kJ/mol for each bound water, which is our estimate of its gain from outer waters. The lowest was given outer waters, as were any close second and any likely form with one or two more bound waters, which may last only among outer ones. The lowest of those was then taken, by that method and the potential's vibrations, or by DFT's own where those were in doubt. It's used in every method. The model with no outer waters uses the form from which that cluster was begun, which needn't be its own lowest. Except under its clusters, a species is described below as it is with no outer waters.", "outer_waters": "The learned potential searched about 250 arrangements of the outer waters on that form, and B3LYP-D4 relaxed the whole of the likeliest cluster in which the solute keeps its protons and ligands. Its vibrations are from one-sided differences of DFT's forces, less the potential's estimate of their anharmonic error. A solute X has the chemical potential of X(H₂O)₁₂, less that of (H₂O)₁₂ at a twelfth of the liquid's concentration. One minimum so stands for the liquid's many arrangements. Bound waters may come off as it relaxes, which leaves more than 12 outer ones, and those further ones are subtracted at water's own chemical potential. The solute's conformation isn't searched again among the waters, so it may keep an inner hydrogen bond that they would really open. A free ligand, or an ion with only water's ligands, usually has the mean of two or three independent searches. Any CCSD(T) value with outer waters is ωB97M-V's, plus what CCSD(T) changes in the reaction without them, in which each proton is for this counted as H₃O⁺ less H₂O. There is none if a species has another form among the waters.", "free_energies": "All methods share the terms for nuclear motion: a rigid rotor with B3LYP-D4's unscaled harmonic vibrations, from differences of its forces, with Grimme's free-rotor entropy for modes under about 100 cm⁻¹. Small imaginary wavenumbers, which waters' nearly free turns often give, count as real. The terms include the spin's multiplicity and the symmetry number, which for a complex and its clusters is that of its donors on the nearest ideal polyhedron, halved if it's chiral and its ligand isn't. A linear complex has the whole molecule's, if that is larger. Other forms, conformers and orbital degeneracy aren't counted. Solutes are at 1 mol/L, and water is the pure liquid.", "energies": "Final energies are single points by PySCF, in the def2-TZVPD basis with density fitting, in SMD's continuum of water at 25 °C, with SMD18's radii for Br and I and at least 2 Å for each metal. Elements past Kr have def2's scalar-relativistic core potentials, and there is no other relativity, no spin–orbit coupling and no counterpoise correction. The second continuum is C-PCM, with 1.2 times the van der Waals radii (1.32 Å for H, and at least 2.4 Å for metals) and no surface tensions. The values in a vacuum are on the same structures. There most ions with two or more negative charges don't bind their last electrons, which only the basis holds in. CCSD(T) is a composite estimate of its basis limit in a vacuum, with ωB97M-V's solvation energy added: Hartree–Fock in quadruple zeta, MP2's correlation extrapolated from triple and quadruple zeta (both by PySCF), and Psi4's DLPNO-CCSD(T) less its local MP2 in triple zeta, with its normal cut-offs, but for a tight one on pairs and looser ones on triples. The bases are jun-cc-pV(n+d)Z for H, B to F and Al to Cl, cc-pwCVnZ for the d block, and aug-cc-pwCVnZ less its highest diffuse shell for the heavier p block, with core potentials from Cu on. The d block's outer cores and the heavier p block's d shells are correlated, and other cores are frozen. On 14 small reactions of ours, the local approximation was 0.014 eV (0.6% of their mean size) from canonical CCSD(T) on average, and at most 0.04 eV (3%), and bound every complex a little too weakly.", "water": "With outer waters, a water molecule's chemical potential is the step from (H₂O)₁₂ to (H₂O)₁₃, by the means of about 16 searches of each. Without them, it's that of one molecule in the continuum, at 55.34 mol/L.", "properties": "Charges, spins and Wiberg's bond orders are of ωB97M-V's orbitals in SMD, in intrinsic atomic orbitals that are built on the free atoms' Hartree–Fock orbitals. The frontier levels are that calculation's too, where the lowest empty one is often a diffuse state, and the dipole is about the centre of mass.", "tests": "Of 464 species that were searched again with twice the starts, 13 came out over 14 kJ/mol lower with outer waters, which is 2.5 powers of ten in a constant, and 13 as much higher. The largest fall was 25 kJ/mol. Of 925 searches of outer waters on ions that had several, 1 ended over 25 kJ/mol above their middle one, or the lower of two. Such a stray is left out, but wouldn't be noticed in a complex with a ligand, which nearly always has only one. In 189 reactions with no outer waters, ωB97M-V/def2-QZVPPD was 2.9 kJ/mol from the main method on average (4.2% of their free energies' mean size). In 189 reactions with no outer waters, ωB97M-V by Psi4 was 0.9 kJ/mol from the main method on average (1.3% of their free energies' mean size).", "runs": "The runs below include those on rival forms, whose warnings needn't apply to the forms that are used."}, "results": [{"model": "with 12 outer waters", "equation": "[SnCl₃(H₂O)₃]⁺ + Cl⁻ ⇌ [SnCl₄(H₂O)₂] + H₂O", "known_error": "Against 553 binding constants that were measured, or follow from measured constants, ωB97M-V's values with 12 outer waters were 2.5 powers of ten off on average (50% of their mean size), with a mean error of +1.8. The other methods' average misses were: PBE0-D3(BJ) 3.3, r²SCAN-D4 2.9, CCSD(T) 2.5 (on 131). Between like-charged cases that differ only in the ion or the ligand, the 2741 changes were off by 67% of their measured mean size, and 92% of the 1754 of a power of ten or more had the right sign. Within one oxidation state, the 2708 changes were off by 67% of their measured mean size, and 92% of the 1736 of a power of ten or more had the right sign. The check of ωB97M-V, whose marks were 2 powers of ten, 50% and 85%, was missed. For the 270 with a ligand that we class, like this one, as binding by one donor, the mean error was +0.3, with a standard deviation of 1.9. For the 47 with this case's charges, the mean error was +0.0, with a standard deviation of 2.1. For the 4 with this ion, the mean error was −1.0. For the 39 with this ligand, the mean error was −1.0, with a standard deviation of 2.0.", "scatter": "Independent searches of one solute's outer waters scatter by about 6 kJ/mol, which here is a standard deviation of about 1.5 in the value.", "log₁₀ K of binding": {"ωB97M-V": -0.6, "PBE0-D3(BJ)": 0.6, "r²SCAN-D4": -0.7, "CCSD(T)": 0.7}, "agreement": "The 4 methods differ in sign, and span 1.4. They share the structures and the model of the water, whose errors aren't in that spread."}, {"model": "with no outer waters", "equation": "[SnCl₃(H₂O)₃]⁺ + Cl⁻ ⇌ [SnCl₄(H₂O)₂] + H₂O", "known_error": "Against 553 binding constants that were measured, or follow from measured constants, ωB97M-V's values with no outer waters were 9.3 powers of ten off on average (185% of their mean size), with a mean error of +9.3. The other methods' average misses were: PBE0-D3(BJ) 10.0, r²SCAN-D4 10.1, LC-ωPBE-D3(BJ) 10.4, CCSD(T) 9.1 (on 188). Between like-charged cases that differ only in the ion or the ligand, the 2741 changes were off by 121% of their measured mean size, and 93% of the 1754 of a power of ten or more had the right sign. Within one oxidation state, the 2708 changes were off by 120% of their measured mean size, and 93% of the 1736 of a power of ten or more had the right sign. The check of ωB97M-V, whose marks were 2 powers of ten, 50% and 85%, was missed. For the 270 with a ligand that we class, like this one, as binding by one donor, the mean error was +6.9, with a standard deviation of 5.1. For the 47 with this case's charges, the mean error was +7.4, with a standard deviation of 4.2. For the 4 with this ion, the mean error was +12.3. For the 39 with this ligand, the mean error was +8.3, with a standard deviation of 4.2.", "log₁₀ K of binding": {"ωB97M-V": 13.2, "PBE0-D3(BJ)": 14.2, "r²SCAN-D4": 13.7, "LC-ωPBE-D3(BJ)": 13.6, "CCSD(T)": 14.5}, "agreement": "The 5 methods agree in sign, and span 1.3, or 10% of ωB97M-V's value. They share the structures and the model of the water, whose errors aren't in that spread.", "in_another_continuum": {"ωB97M-V in C-PCM": 12.9}}], "free_energy's_parts_kJ_per_mol": {"ωB97M-V energy in a vacuum": -563.5, "ωB97M-V SMD solvation": 494.5, "B3LYP-D4 nuclear motion, with spin and symmetry": -6.5, "total with no outer waters": -75.5, "ωB97M-V change to the model with outer waters": 79.0, "total with 12 outer waters": 3.5}, "species": [{"species": "[SnCl₃(H₂O)₃]⁺", "spin": "singlet", "coordination_number": 6, "shape": "distorted octahedral", "opposite_each_other": ["Cl and H₂O", "Cl and H₂O", "Cl and H₂O"], "bonds_to_the_centre": [{"donor": "Cl", "B3LYP-D4_lengths_Å": [2.38, 2.381, 2.382], "ωB97M-V_bond_orders": [0.74, 0.74, 0.74]}, {"donor": "H₂O", "B3LYP-D4_lengths_Å": [2.203, 2.206, 2.207], "ωB97M-V_bond_orders": [0.33, 0.33, 0.33]}], "ωB97M-V_charges_e": {"Sn": 1.58, "Cl, on average": -0.42, "H₂O, on average": 0.23}, "most_positive_proton": {"on": "O", "ωB97M-V_charge_e": 0.459, "B3LYP-D4_bond_length_Å": 0.976}, "ωB97M-V_levels_eV": {"highest filled": -11.252, "lowest empty": -0.974}, "ωB97M-V_dipole_D": 15.48, "ωB97M-V_SMD_solvation_energy_kJ_per_mol": -370.1, "CCSD_T1_diagnostic": 0.0115, "B3LYP-D4_zero_point_energy_kJ_per_mol": 207.9, "symmetry_number": 3, "searched": {"relaxations by the learned potential": 352, "constitutions ranked by DFT": 12, "forms that DFT began to relax": 9}, "its_clusters_with_outer_waters": [{"hydrogen_bonds_given_to_the_outer_waters": 6, "hydrogen_bonds_taken_from_them": 1, "ωB97M-V_charge_on_them_e": 0.64, "B3LYP-D4_bonds_to_the_centre_Å": {"Cl": [2.413, 2.423, 2.438], "H₂O": [2.122, 2.131, 2.14]}, "ωB97M-V_chemical_potential_less_that_with_no_outer_waters_kJ_per_mol": -71.6}]}, {"species": "Cl⁻", "spin": "singlet", "ωB97M-V_most_negative_donor's_charge_e": -1.0, "ωB97M-V_levels_eV": {"highest filled": -8.9, "lowest empty": 2.17}, "ωB97M-V_dipole_D": 0.0, "ωB97M-V_SMD_solvation_energy_kJ_per_mol": -269.7, "CCSD_T1_diagnostic": 0.0066, "B3LYP-D4_zero_point_energy_kJ_per_mol": 0.0, "symmetry_number": 1, "its_clusters_with_outer_waters": [{"hydrogen_bonds_given_to_the_outer_waters": 0, "hydrogen_bonds_taken_from_them": 4, "ωB97M-V_charge_on_them_e": -0.25, "ωB97M-V_chemical_potential_less_that_with_no_outer_waters_kJ_per_mol": -32.2}, {"hydrogen_bonds_given_to_the_outer_waters": 0, "hydrogen_bonds_taken_from_them": 4, "ωB97M-V_charge_on_them_e": -0.27, "ωB97M-V_chemical_potential_less_that_with_no_outer_waters_kJ_per_mol": -30.5}, {"hydrogen_bonds_given_to_the_outer_waters": 0, "hydrogen_bonds_taken_from_them": 4, "ωB97M-V_charge_on_them_e": -0.26, "ωB97M-V_chemical_potential_less_that_with_no_outer_waters_kJ_per_mol": -31.9}]}, {"species": "[SnCl₄(H₂O)₂]", "spin": "singlet", "coordination_number": 6, "shape": "octahedral", "opposite_each_other": ["Cl and Cl", "Cl and H₂O", "Cl and H₂O"], "bonds_to_the_centre": [{"donor": "Cl", "B3LYP-D4_lengths_Å": [2.405, 2.409, 2.41, 2.414], "ωB97M-V_bond_orders": [0.69, 0.68, 0.69, 0.68]}, {"donor": "H₂O", "B3LYP-D4_lengths_Å": [2.272, 2.273], "ωB97M-V_bond_orders": [0.28, 0.28]}], "ωB97M-V_charges_e": {"Sn": 1.45, "Cl, on average": -0.46, "H₂O, on average": 0.2}, "most_positive_proton": {"on": "O", "ωB97M-V_charge_e": 0.449, "B3LYP-D4_bond_length_Å": 0.975}, "ωB97M-V_levels_eV": {"highest filled": -10.76, "lowest empty": -0.866}, "ωB97M-V_dipole_D": 12.02, "ωB97M-V_SMD_solvation_energy_kJ_per_mol": -114.5, "CCSD_T1_diagnostic": 0.0115, "B3LYP-D4_zero_point_energy_kJ_per_mol": 144.0, "symmetry_number": 2, "searched": {"relaxations by the learned potential": 352, "constitutions ranked by DFT": 11, "forms that DFT began to relax": 9}, "B3LYP-D4_harmonic_wavenumbers_cm⁻¹": "91 96 108 132 134 140 152 159 171 193 205 253 273 309 316 328 330 516 562 711 751 1581 1622 3696 3700 3770 3774", "B3LYP-D4_atoms_Å": "Sn 0.000 0.000 0.000; Cl 0.333 2.385 0.175; Cl 0.489 -0.101 -2.357; Cl -0.948 -2.212 0.112; Cl 2.154 -0.603 0.883; O -2.157 0.603 -0.383; O -0.745 0.134 2.144; H -1.713 0.213 2.234; H -2.300 1.463 -0.820; H -0.371 0.860 2.676; H -2.717 -0.041 -0.855", "its_clusters_with_outer_waters": [{"hydrogen_bonds_given_to_the_outer_waters": 4, "hydrogen_bonds_taken_from_them": 1, "ωB97M-V_charge_on_them_e": 0.41, "B3LYP-D4_bonds_to_the_centre_Å": {"Cl": [2.436, 2.438, 2.44, 2.442], "H₂O": [2.16, 2.18]}, "ωB97M-V_chemical_potential_less_that_with_no_outer_waters_kJ_per_mol": -33.2}], "the_first_cluster's_B3LYP-D4_atoms_Å": "Sn 0.000 0.000 0.000; Cl -0.254 1.937 1.459; Cl -0.940 1.169 -1.924; Cl 0.085 -2.133 -1.175; Cl 2.326 0.546 -0.507; O -1.990 -0.573 0.614; O 0.733 -1.114 1.724; H 0.237 -1.980 1.948; H -2.387 -0.172 1.464; H 0.850 -0.614 2.597; H -2.230 -1.549 0.627; O 1.642 -4.979 1.651; H 1.978 -5.351 2.495; H 2.244 -4.226 1.459; O -4.201 -3.134 3.102; H -4.733 -3.928 3.260; H -3.439 -3.203 3.727; O 2.642 -1.442 5.587; H 3.069 -2.149 5.031; H 2.119 -1.920 6.248; O -2.715 -3.103 0.849; H -3.087 -3.592 0.100; H -3.367 -3.170 1.598; O 1.027 0.027 4.050; H 1.350 0.942 4.042; H 1.653 -0.493 4.630; O -3.120 0.340 2.756; H -3.134 1.309 2.743; H -2.560 0.096 3.546; O -0.415 -3.356 2.287; H -1.167 -3.446 1.657; H 0.269 -4.039 2.048; O -1.608 -0.404 4.844; H -1.678 -1.387 4.833; H -0.674 -0.217 4.599; O 3.850 -3.275 4.004; H 3.448 -4.165 4.101; H 3.653 -3.013 3.077; O 3.113 -2.610 1.405; H 2.376 -1.962 1.417; H 3.708 -2.329 0.695; O 2.642 -5.823 4.143; H 3.238 -6.588 4.174; H 1.992 -5.982 4.846; O -1.861 -3.146 4.565; H -1.652 -3.790 5.258; H -1.240 -3.330 3.815"}], "run_times": ["a search by a learned potential (OrbMol-v2, with a cheap continuum), with single points by B3LYP-D4 in C-PCM water in PySCF, 3 runs (3 to 16 atoms): 18 to 126 s each on 8 vCPUs (AMD EPYC, Intel Xeon).", "relaxation of the likeliest forms by B3LYP-D4 in C-PCM water, in PySCF, 3 runs (11 to 16 atoms): 121 to 549 s each on 8 vCPUs (AMD EPYC, Intel Xeon).", "a search by a learned potential (OrbMol-v2, with a cheap continuum), with single points and forces by B3LYP-D4 in C-PCM water in PySCF, 2 runs (11 to 16 atoms): 95 to 139 s each on 8 vCPUs (AMD EPYC).", "relaxation of the likeliest forms by B3LYP-D4 in C-PCM water, in PySCF (3 atoms): 17 s on 4 vCPUs (AMD EPYC).", "vibrations by B3LYP-D4 in C-PCM water, in PySCF (3 atoms): 5 s on 4 vCPUs (AMD EPYC).", "def2-TZVPD single points in PySCF, in four functionals in SMD water, and in ωB97M-V also in C-PCM and a vacuum, 9 runs (1 to 13 atoms): 9 to 296 s each on 4 vCPUs (AMD EPYC, Intel Xeon).", "vibrations by B3LYP-D4 in C-PCM water, in PySCF, 3 runs (11 to 13 atoms): 98 to 230 s each on 16 vCPUs (AMD EPYC, Intel Xeon).", "a search of outer waters by a learned potential (OrbMol-v2, with a cheap continuum), 5 runs (37 to 49 atoms): 419 to 956 s each on 32 vCPUs (AMD EPYC, Intel Xeon).", "relaxation with outer waters by B3LYP-D4 in C-PCM water, in PySCF, 5 runs (37 to 49 atoms): 310 to 1,200 s each on 16 vCPUs (AMD EPYC, Intel Xeon).", "vibrations with outer waters by B3LYP-D4 in C-PCM water, in PySCF, 7 runs (37 to 49 atoms): 642 to 1,921 s each on 32 vCPUs (AMD EPYC).", "def2-TZVPD single points in PySCF, in three functionals in SMD water, 2 runs (47 to 49 atoms): 935 to 1,655 s each on 16 vCPUs (AMD EPYC, Intel Xeon).", "single point by B3LYP-D4 in C-PCM water, in PySCF (1 atoms): 11 s on 4 vCPUs (AMD EPYC).", "def2-TZVPD single points in PySCF, in three functionals in SMD water, 3 runs (37 atoms): 535 to 639 s each on 8 vCPUs (AMD EPYC, Intel Xeon)."]}